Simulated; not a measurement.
{"material": "amorphous Ge₁₅Se₆₅Te₂₀", "family": "selector and phase-change alloys", "design": {"base": "Se", "second": "Ge", "second_percent": 15, "third": "Te", "third_percent": 20, "fourth": null, "fourth_percent": 0}, "nominal_atomic_percent": {"Ge": 15.0, "Se": 65.0, "Te": 20.0}, "method": "One cell of this glass, which learned potentials quenched from the melt and DFT then relaxed. One cell's values scatter about the glass's. The melts were cooled under a load, which was chosen to bring six trial glasses near their measured densities. So fast a quench leaves more disorder than a real glass has, and the composition may really crystallise or unmix. The cells were relaxed in r²SCAN+rVV10 at one k-point, without spin, first by VASP and then more tightly by our DFT code, which moved this cell's atoms by up to 0.91 Å. The density, the neighbours, the spectrum and HSE06's levels are our DFT code's, of the cells as it left them. The moduli, the formation energy and any dielectric constant are VASP's, of the cells as VASP had left them. A cell counts as relaxed if no force is over 0.15 eV/Å. A learned potential proposes how the ions follow a strain or a field, and directions in which it slides are pinned. That can leave one cell's modulus a fifth too high. The moduli are Voigt's averages, an upper bound. Neighbours are counted within 0.4 Å of the sum of their covalent radii but not across four-membered rings, and their means are over the atoms. The mean bond length averages each kind of bond's median. The formation energy is from the elements' crystals and molecules, whose runs had their own cutoff and k-meshes, with no correction. The electrons' responses are plain r²SCAN's. The spectrum is our DFT code's, of independent electrons on a 2×2×2 mesh, with the empty bands raised by HSE06's shift. Tauc's line is fitted where α is 100,000 to 400,000 per cm. The index is at 1550 nm, from that spectrum alone. The index leaves out the defects' absorption, below the Tauc gap or under 0.25 eV in r²SCAN. From that cut up to the foot of the range of Tauc's fit, or to 0.2 eV above the cut if that is higher, ε₂ is capped by a curve of Tauc's form, (1 − cut/E)², which is scaled to meet the spectrum there, so that ε₂ falls to zero with no step. That shape is a choice. The cut, and the share of ε₂ that the cap keeps, are the whole glass's. A nearly gapless cell's index can be a fifth from the others'. In plain r²SCAN this cell's gap is 1.04 eV at Γ, but 0.97 eV on the spectrum's mesh, so a gap at Γ overstates its band gap.", "check_against_measurements": {"summary": "Against measurements on chalcogenide films and glasses, this method's mean error, and its root-mean-square error in a change, were: density 3% low and 4% (32 cases, and 1 with no value); Young's modulus 14% low and 20% (32 cases); index 7% high and 11% (18 cases); dielectric constant κ 4% high and 24% (8 cases, and 2 with no value); Tauc gap 22% low and 29% (27 cases). Over amorphous materials of all sorts, they were 1% high and 2% for 50 bond lengths, and 1% high and 13% for 53 coordination numbers. Between like materials the Tauc gap did no better than predicting no change. There were too few cases to judge dielectric constant κ. No formation energy or thermal conductivity was compared. The check didn't have the cap on the spectrum, or our DFT code's relaxation, spectra and levels, so the errors with those are untested.", "properties": {"density": {"bar": "met", "least_change_taken_as_resolved": "10%"}, "Young's modulus": {"bar": "missed, with an error in a change of 20%, against a bar of 13% and 44% for predicting no change", "least_change_taken_as_resolved": "22%"}, "refractive index": {"bar": "missed, with an error in a change of 11%, against a bar of 3.5% and 22% for predicting no change", "least_change_taken_as_resolved": "13%"}, "mean bond length": {"bar": "missed, with an error in a change of 2.7% among films, against a bar of 2% and 22% for predicting no change", "least_change_taken_as_resolved": "4%"}, "mean coordination number": {"bar": "missed, with an error in a change of 13% (15% among films), against a bar of 10% and 69% for predicting no change", "least_change_taken_as_resolved": "17%"}}, "failed": {"Tauc gap, between like materials": "an error in a change of 29%, against a bar of 9% and 24% for predicting no change"}}, "atoms_in_the_cell": {"Ge": 15, "Se": 65, "Te": 20}, "density_g_per_cm3": 4.733, "youngs_modulus_gpa": null, "mean_coordination": 2.42, "mean_bond_length_angstrom": 2.462, "formation_energy_ev_per_atom": -0.042, "static_dielectric_constant": 14.699, "refractive_index": 3.048, "tauc_gap_ev": null, "bulk_modulus_gpa": null, "shear_modulus_gpa": null, "electronic_dielectric_constant": 8.512, "hse06_gap_between_levels_at_gamma_ev": 1.466, "failures": [], "structure_from_the_learned_potential": {"cubic_cell_side_angstrom": 14.682, "positions_angstrom": {"Ge": [[7.109, 4.581, 6.46], [0.851, 6.81, 3.701], [12.164, 3.365, 0.207], [13.891, 12.846, 5.872], [12.181, 3.697, 9.981], [13.908, 5.144, 12.18], [14.2, 0.841, 1.564], [6.397, 7.99, 5.115], [6.741, 1.718, 2.031], [0.954, 6.466, 6.696], [12.544, 0.948, 7.861], [8.631, 4.083, 9.693], [8.809, 3.87, 1.186], [4.88, 9.629, 3.123], [2.51, 13.681, 1.046]], "Se": [[7.031, 14.114, 8.268], [14.065, 8.61, 3.291], [4.39, 14.386, 12.407], [14.235, 0.479, 6.277], [2.554, 9.896, 2.668], [10.342, 0.094, 7.676], [0.232, 13.266, 1.568], [1.435, 12.007, 5.511], [6.169, 1.167, 11.587], [9.063, 1.882, 2.48], [10.371, 11.143, 10.292], [12.934, 11.733, 7.759], [1.573, 5.045, 8.455], [10.544, 11.856, 4.93], [8.594, 8.504, 4.463], [6.317, 10.876, 1.729], [3.98, 12.57, 8.78], [6.113, 9.481, 14.544], [6.278, 14.321, 0.944], [12.074, 5.902, 10.855], [12.501, 0.959, 3.167], [13.272, 1.386, 14.135], [11.43, 8.753, 0.853], [7.697, 5.078, 11.669], [10.2, 2.48, 10.523], [13.462, 5.294, 14.475], [9.662, 5.792, 8.363], [1.169, 6.513, 11.941], [5.673, 4.034, 4.624], [12.675, 12.193, 3.923], [11.608, 12.655, 0.489], [5.201, 10.048, 5.419], [4.062, 4.188, 11.232], [6.405, 10.193, 8.482], [0.205, 9.622, 0.172], [13.109, 0.098, 10.042], [9.262, 8.937, 6.743], [9.37, 12.046, 0.212], [9.235, 5.735, 2.527], [6.487, 3.645, 0.666], [0.116, 8.581, 7.298], [2.671, 7.082, 5.188], [1.81, 6.075, 1.61], [2.71, 1.29, 0.278], [12.3, 12.932, 12.935], [10.021, 3.474, 13.864], [3.233, 12.105, 14.161], [14.245, 12.761, 9.398], [3.853, 1.863, 8.024], [6.928, 3.111, 8.335], [12.637, 3.328, 7.684], [11.555, 8.921, 6.167], [5.662, 5.908, 10.852], [3.96, 13.328, 2.966], [14.079, 2.97, 11.229], [1.411, 2.232, 2.016], [5.394, 7.282, 3.049], [2.719, 5.018, 12.95], [3.032, 8.731, 9.879], [9.457, 4.92, 6.193], [13.868, 9.427, 11.282], [5.475, 1.761, 4.087], [9.928, 8.909, 9.727], [14.3, 5.26, 5.062], [6.015, 6.646, 7.027]], "Te": [[7.658, 13.963, 10.806], [1.129, 10.956, 12.86], [4.31, 9.792, 11.773], [8.168, 11.893, 7.735], [2.677, 14.189, 4.956], [12.241, 3.472, 2.824], [6.916, 9.295, 10.843], [2.402, 8.372, 0.633], [8.285, 14.239, 14.054], [7.72, 7.474, 0.852], [9.613, 1.21, 5.504], [2.123, 3.167, 6.758], [8.966, 13.57, 4.028], [9.936, 7.561, 13.873], [2.203, 0.616, 11.61], [2.264, 10.66, 8.237], [11.91, 7.081, 2.798], [11.846, 10.435, 12.334], [12.452, 8.273, 8.503], [2.337, 14.549, 8.836]]}}, "structure_relaxed_by_dft": {"cubic_cell_side_angstrom": 14.548, "positions_angstrom": {"Ge": [[6.787, 4.535, 6.484], [0.925, 6.78, 3.79], [12.122, 3.631, 0.245], [13.681, 12.169, 5.701], [11.861, 3.298, 9.76], [13.672, 4.958, 11.818], [14.152, 1.208, 1.978], [6.454, 7.949, 5.0], [6.677, 1.919, 2.004], [1.211, 6.089, 6.783], [12.488, 0.469, 7.726], [8.314, 3.983, 9.689], [8.702, 4.072, 1.043], [5.053, 9.572, 2.866], [2.331, 13.701, 1.037]], "Se": [[6.786, 13.969, 8.526], [14.048, 8.648, 3.53], [4.21, 0.004, 12.3], [14.076, 14.478, 6.046], [2.834, 9.869, 2.047], [10.255, 14.227, 7.598], [0.136, 13.435, 1.901], [1.316, 11.262, 5.238], [6.157, 1.358, 11.577], [8.954, 2.234, 2.561], [9.829, 11.52, 10.042], [12.954, 10.997, 7.66], [2.018, 4.434, 8.248], [10.135, 11.66, 4.625], [8.702, 8.318, 4.581], [6.673, 10.974, 1.888], [3.902, 12.269, 8.732], [6.724, 10.399, 14.141], [6.274, 14.384, 0.894], [11.824, 5.603, 10.402], [12.408, 1.55, 3.516], [13.427, 1.704, 14.319], [11.567, 9.141, 0.693], [7.618, 5.116, 11.698], [9.809, 2.224, 10.312], [13.317, 5.546, 14.069], [9.242, 5.741, 8.348], [1.083, 6.232, 11.353], [5.373, 4.044, 4.633], [12.349, 11.769, 3.748], [11.693, 12.953, 0.541], [5.226, 10.013, 5.195], [4.08, 4.129, 11.261], [6.223, 9.974, 8.625], [0.266, 9.048, 14.541], [13.238, 14.253, 9.836], [9.343, 8.91, 6.996], [9.479, 12.181, 0.23], [9.072, 6.076, 2.169], [6.384, 3.756, 0.532], [0.148, 7.673, 8.254], [2.654, 7.299, 5.327], [1.781, 5.806, 1.78], [2.74, 1.489, 0.582], [12.228, 13.338, 12.789], [10.015, 3.519, 13.671], [2.85, 12.337, 13.791], [0.103, 12.24, 9.204], [3.974, 1.239, 7.401], [6.468, 3.158, 8.429], [12.498, 2.874, 7.514], [11.587, 9.172, 6.178], [5.576, 5.981, 10.937], [3.839, 12.932, 2.785], [13.622, 2.643, 11.23], [1.638, 2.328, 2.501], [5.558, 7.248, 2.867], [2.504, 4.952, 12.781], [3.054, 8.617, 10.159], [9.154, 4.755, 6.225], [13.259, 9.528, 11.164], [5.355, 1.787, 3.991], [9.772, 9.2, 9.678], [14.362, 5.106, 5.109], [5.811, 6.674, 6.906]], "Te": [[7.507, 13.809, 11.127], [0.603, 10.727, 12.689], [4.371, 9.767, 12.039], [7.847, 11.796, 7.793], [2.799, 13.334, 5.039], [12.135, 3.999, 2.823], [6.94, 9.142, 10.949], [2.614, 7.893, 0.455], [8.373, 14.386, 14.019], [7.922, 7.881, 0.427], [9.437, 1.117, 5.688], [2.122, 2.63, 6.419], [8.796, 13.606, 3.868], [10.238, 7.792, 13.521], [2.134, 0.889, 11.217], [2.269, 10.342, 8.353], [11.876, 7.471, 2.663], [11.394, 10.939, 12.191], [12.254, 7.241, 7.888], [2.136, 14.25, 8.622]]}}, "structure_as_vasp_had_left_it": {"cubic_cell_side_angstrom": 14.643, "positions_angstrom": {"Ge": [[7.109, 4.572, 6.39], [0.946, 6.699, 3.667], [12.141, 3.482, 0.244], [13.76, 12.729, 5.753], [12.174, 3.706, 9.926], [13.934, 5.179, 12.173], [14.122, 0.892, 1.629], [6.426, 8.028, 5.103], [6.744, 1.819, 2.008], [1.083, 6.274, 6.661], [12.476, 0.859, 7.827], [8.577, 3.956, 9.627], [8.798, 4.045, 1.264], [4.906, 9.628, 3.066], [2.482, 13.692, 1.04]], "Se": [[6.985, 13.993, 8.271], [14.123, 8.471, 3.25], [4.298, 14.45, 12.34], [14.159, 0.386, 6.219], [2.614, 9.858, 2.47], [10.222, 0.119, 7.684], [0.199, 13.271, 1.543], [1.329, 11.842, 5.363], [6.08, 1.276, 11.437], [9.069, 1.964, 2.439], [10.334, 10.902, 10.358], [12.904, 11.559, 7.659], [1.74, 4.872, 8.421], [10.381, 11.914, 4.89], [8.606, 8.65, 4.514], [6.421, 10.981, 1.867], [3.769, 12.576, 8.792], [6.224, 9.792, 14.486], [6.236, 14.45, 0.82], [12.122, 5.95, 10.786], [12.37, 1.008, 3.182], [13.282, 1.524, 14.131], [11.298, 8.915, 1.183], [7.57, 4.969, 11.568], [10.224, 2.482, 10.588], [13.435, 5.433, 14.453], [9.615, 5.698, 8.352], [1.322, 6.473, 12.048], [5.593, 4.044, 4.619], [12.507, 12.119, 3.812], [11.544, 12.695, 0.347], [5.097, 10.016, 5.392], [3.948, 3.959, 11.202], [6.341, 10.135, 8.39], [0.157, 9.54, 0.177], [13.168, 0.002, 9.969], [9.311, 8.89, 6.846], [9.302, 12.075, 0.015], [9.106, 5.907, 2.635], [6.468, 3.786, 0.715], [0.199, 8.253, 7.568], [2.756, 7.037, 5.167], [1.999, 5.917, 1.63], [2.69, 1.366, 0.387], [12.262, 12.979, 12.77], [9.988, 3.667, 13.873], [3.271, 12.194, 14.098], [14.395, 12.638, 9.243], [3.918, 1.649, 8.037], [6.933, 3.004, 8.197], [12.645, 3.261, 7.645], [11.579, 9.21, 6.26], [5.512, 5.7, 10.713], [3.904, 13.221, 2.947], [14.065, 3.006, 11.216], [1.389, 2.229, 2.166], [5.5, 7.314, 2.992], [2.74, 4.822, 13.01], [2.729, 8.747, 9.995], [9.459, 4.943, 6.132], [14.088, 9.478, 11.121], [5.479, 1.773, 4.059], [9.798, 8.717, 9.748], [14.415, 5.087, 5.016], [6.024, 6.639, 6.988]], "Te": [[7.518, 13.936, 10.85], [1.07, 10.869, 12.845], [4.291, 9.739, 11.714], [8.199, 11.795, 7.809], [2.767, 13.929, 5.071], [12.227, 3.553, 2.853], [6.759, 8.985, 10.64], [2.371, 8.214, 0.536], [8.269, 14.327, 13.951], [7.7, 7.703, 0.624], [9.543, 1.265, 5.498], [2.234, 2.972, 6.74], [8.802, 13.633, 4.019], [10.097, 7.78, 13.902], [2.035, 0.659, 11.677], [2.171, 10.65, 8.224], [11.797, 7.047, 2.91], [12.046, 10.39, 12.292], [12.375, 7.975, 8.423], [2.077, 14.562, 8.908]]}}, "notes_on_the_results": {"why_null": "Values of tauc_gap_ev that aren't known to be sound are left out. Values of youngs_modulus_gpa, bulk_modulus_gpa and shear_modulus_gpa that aren't known to be sound are left out."}, "run_times": ["melt and quench on a learned NEP in LAMMPS, and an anneal on PET-MAD-S 1.6, 6 runs (100 atoms): 662 to 732 s each on 4 vCPUs (Intel Xeon).", "r²SCAN+rVV10 relaxation in our DFT code, 6 runs (100 atoms): 109 to 381 s each on 8 vCPUs (AMD EPYC, Intel Xeon).", "r²SCAN optical spectrum and HSE06 levels in our DFT code, 6 runs (100 atoms): 119 to 710 s each on 16 vCPUs (AMD EPYC, Intel Xeon)."]}